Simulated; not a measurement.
{"formula": "ZnO", "space_group": "P6_3mc", "property": "infrared spectrum", "method": {"name": "r²SCAN, from the harmonic vibrations at Γ and the Born charges", "program": "dft", "known_error": "In our tests of r²SCAN on 200 measured infrared and Raman lines of 41 crystals, half of the frequencies were within 1.6% and nine in ten within 7%, soft ones worst, but no intensity was compared with a measurement."}, "notes": ["By symmetry, the optical modes are 8E2, seen in Raman spectra alone; 7A1 + 7E1, seen in both Raman and infrared spectra; and 8B1, seen in neither.", "Only a few kinds of bond are examined in naming a mode's motion, so it may also stretch others.", "The lines are at their harmonic, transverse frequencies. Stability away from Γ wasn't calculated. Intensities are areas, averaged over directions and for a mole of the formula as it's written. A relative one has the largest as 100, and is null where symmetry forbids the line. Brackets give the direction of the field that is absorbed. Only the main shares of the kinetic energy are given.", "The remaining notes are on the crystal's structure and ground state.", "A crystal with this formula and space group has been made, but this one began from another, predicted structure, and needn't have the same arrangement of atoms.", "The gap of an oxide of Zn, Cd, In or tetravalent Sn in r²SCAN is often half the real one."], "structure": {"cell": {"a": 3.223, "c": 20.989}, "sites": [["Zn", "2a", 0, 0, 0], ["Zn", "2b", "1/3", "2/3", 0.1251], ["Zn", "2b", "1/3", "2/3", 0.3749], ["Zn", "2b", "1/3", "2/3", 0.7501], ["O", "2a", 0, 0, 0.094], ["O", "2b", "1/3", "2/3", 0.2191], ["O", "2b", "1/3", "2/3", 0.469], ["O", "2b", "1/3", "2/3", 0.8439]], "relaxed_in": "r²SCAN", "starting_structure": "a calculated one from the Open Quantum Materials Database"}, "values": {"infrared_active_lines": 14, "strongest_line_cm-1": 392, "its_intensity_km_per_mol": 671, "total_intensity_km_per_mol": 1014, "highest_polar_longitudinal_frequency_cm-1": 562, "lines": [{"frequency_cm-1": 38, "symmetry": "E2", "relative_intensity": null, "raman_active": true, "kinetic_energy": "Zn 81%, O 19%"}, {"frequency_cm-1": 38, "symmetry": "E2", "relative_intensity": null, "raman_active": true, "kinetic_energy": "Zn 81%, O 19%"}, {"frequency_cm-1": 66, "symmetry": "E1 (⊥ c)", "relative_intensity": 0, "raman_active": true, "kinetic_energy": "Zn 84%, O 16%"}, {"frequency_cm-1": 67, "symmetry": "E1 (⊥ c)", "relative_intensity": 0, "raman_active": true, "kinetic_energy": "Zn 84%, O 16%"}, {"frequency_cm-1": 82, "symmetry": "E2", "relative_intensity": null, "raman_active": true, "kinetic_energy": "Zn 85%"}, {"frequency_cm-1": 83, "symmetry": "E2", "relative_intensity": null, "raman_active": true, "kinetic_energy": "Zn 85%"}, {"frequency_cm-1": 88, "symmetry": "E1 (⊥ c)", "relative_intensity": 0, "raman_active": true, "kinetic_energy": "Zn 86%"}, {"frequency_cm-1": 102, "symmetry": "B1", "relative_intensity": null, "raman_active": false, "kinetic_energy": "Zn 82%, O 18%"}, {"frequency_cm-1": 102, "symmetry": "B1", "relative_intensity": null, "raman_active": false, "kinetic_energy": "Zn 82%, O 18%"}, {"frequency_cm-1": 187, "symmetry": "A1 (∥ c)", "relative_intensity": 0, "raman_active": true, "kinetic_energy": "Zn 88%"}, {"frequency_cm-1": 188, "symmetry": "A1 (∥ c)", "relative_intensity": 0, "raman_active": true, "kinetic_energy": "Zn 88%"}, {"frequency_cm-1": 243, "symmetry": "B1", "relative_intensity": null, "raman_active": false, "kinetic_energy": "Zn 95%"}, {"frequency_cm-1": 244, "symmetry": "B1", "relative_intensity": null, "raman_active": false, "kinetic_energy": "Zn 95%"}, {"frequency_cm-1": 263, "symmetry": "A1 (∥ c)", "relative_intensity": 0, "raman_active": true, "kinetic_energy": "Zn 98%"}, {"frequency_cm-1": 387, "symmetry": "A1 (∥ c)", "relative_intensity": 51, "raman_active": true, "kinetic_energy": "O 80%, Zn 20%", "motion": "stretches Zn–O"}, {"frequency_cm-1": 392, "symmetry": "E1 (⊥ c)", "relative_intensity": 100, "raman_active": true, "kinetic_energy": "O 80%, Zn 20%", "motion": "stretches Zn–O"}, {"frequency_cm-1": 397, "symmetry": "E2", "relative_intensity": null, "raman_active": true, "kinetic_energy": "O 81%, Zn 19%", "motion": "stretches Zn–O"}, {"frequency_cm-1": 399, "symmetry": "E2", "relative_intensity": null, "raman_active": true, "kinetic_energy": "O 81%, Zn 19%", "motion": "stretches Zn–O"}, {"frequency_cm-1": 411, "symmetry": "E1 (⊥ c)", "relative_intensity": 0, "raman_active": true, "kinetic_energy": "O 84%, Zn 16%", "motion": "stretches Zn–O"}, {"frequency_cm-1": 413, "symmetry": "E1 (⊥ c)", "relative_intensity": 0, "raman_active": true, "kinetic_energy": "O 84%, Zn 16%", "motion": "stretches Zn–O"}, {"frequency_cm-1": 424, "symmetry": "E2", "relative_intensity": null, "raman_active": true, "kinetic_energy": "O 85%", "motion": "stretches Zn–O"}, {"frequency_cm-1": 425, "symmetry": "E2", "relative_intensity": null, "raman_active": true, "kinetic_energy": "O 85%", "motion": "stretches Zn–O"}, {"frequency_cm-1": 429, "symmetry": "E1 (⊥ c)", "relative_intensity": 0, "raman_active": true, "kinetic_energy": "O 86%", "motion": "stretches Zn–O"}, {"frequency_cm-1": 551, "symmetry": "A1 (∥ c)", "relative_intensity": 0, "raman_active": true, "kinetic_energy": "O 98%", "motion": "stretches Zn–O"}, {"frequency_cm-1": 552, "symmetry": "B1", "relative_intensity": null, "raman_active": false, "kinetic_energy": "O 95%", "motion": "stretches Zn–O"}, {"frequency_cm-1": 553, "symmetry": "B1", "relative_intensity": null, "raman_active": false, "kinetic_energy": "O 94%", "motion": "stretches Zn–O"}, {"frequency_cm-1": 557, "symmetry": "A1 (∥ c)", "relative_intensity": 0, "raman_active": true, "kinetic_energy": "O 88%", "motion": "stretches Zn–O"}, {"frequency_cm-1": 559, "symmetry": "B1", "relative_intensity": null, "raman_active": false, "kinetic_energy": "O 82%, Zn 18%", "motion": "stretches Zn–O"}, {"frequency_cm-1": 560, "symmetry": "A1 (∥ c)", "relative_intensity": 0, "raman_active": true, "kinetic_energy": "O 88%", "motion": "stretches Zn–O"}, {"frequency_cm-1": 563, "symmetry": "B1", "relative_intensity": null, "raman_active": false, "kinetic_energy": "O 83%, Zn 17%", "motion": "stretches Zn–O"}]}, "measured": ["Measured on ZnO (wurtzite, P63mc): zone-centre LO phonon 579 cm⁻¹ (E1, Raman).", "Measured on ZnO (wurtzite, P63mc): zone-centre LO phonon 579 cm⁻¹ (A1, Raman).", "Measured on ZnO (wurtzite, P63mc): zone-centre LO phonon 584 cm⁻¹ (E1, Raman)."], "ground_state": {"method": "r²SCAN", "program": "dft", "energy_above_hull_meV_per_atom": 7, "magnetic_order": "none"}, "notes_on_the_results": {"notes": ["The Born charges, as means over directions and each element's atoms, are 2.11 for Zn and −2.11 for O.", "The remaining notes are on the crystal's structure and ground state.", "The crystal lies 7 meV per atom above another structure of this formula, a measured one (COD 2300450) in space group P6_3mc too but with its atoms arranged differently."]}, "run_times": {"this_property": ["r²SCAN DFPT Γ-point phonons, permittivity and Born charges with their ground state (16 atoms, 200 k-points, further k-points of its own for the field's response): 96 s on 16 vCPUs (AMD EPYC)."]}}